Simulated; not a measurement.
{"formula": "Ti12PtAl3", "space_group": "P4/mmm", "property": "plasma frequency and Fermi velocity", "method": {"name": "r²SCAN", "program": "The DFT code and BoltzTraP2 26.3.1", "known_error": "In our tests on 28 metals, its plasma frequencies missed the measured ones by 13% in the median and were mostly too high, most of all in the magnets Fe and FeSn, at 1.7 and 2.6 times the measured."}, "notes": ["BoltzTraP2 interpolated the bands from 1309 irreducible k-points. The sums over the Fermi surface are at 300 K, without spin–orbit coupling. The plasma frequency is Drude's, unscreened. All electrons are taken to have one mean free path λ, which isn't calculated. Correlations that make electrons heavier are left out.", "These are the figures of the magnetic order that is given, and can change much with that order."], "caution": "The crystal's structure or ground state is in some doubt; see the notes after the results.", "values": {"plasma_frequency_eV": 1.86, "rms_fermi_velocity_1e5_m_per_s": 1.42, "resistivity_times_mean_free_path_1e-16_ohm_m2": 22.5, "lowest_plasma_frequency_eV": 1.6, "highest_plasma_frequency_eV": 1.97, "resistivity_times_mean_free_path_along_best_axis_1e-16_ohm_m2": 19.7, "resistivity_times_mean_free_path_along_worst_axis_1e-16_ohm_m2": 31.3}, "structure": {"cell": {"a": 4.001, "c": 16.419}, "sites": [["Ti", "1a", 0, 0, 0], ["Ti", "1b", 0, 0, 0.5], ["Ti", "2g", 0, 0, 0.2484], ["Ti", "4i", 0, 0.5, 0.1253], ["Ti", "4i", 0, 0.5, 0.3758], ["Pt", "1c", 0.5, 0.5, 0], ["Al", "1d", 0.5, 0.5, 0.5], ["Al", "2h", 0.5, 0.5, 0.2489]], "relaxed_in": "r²SCAN", "starting_structure": "a calculated one from the Alexandria database"}, "ground_state": {"method": "r²SCAN", "program": "dft", "energy_above_hull_meV_per_atom": 66, "magnetic_order": "antiferromagnetic", "kind_of_order_is_decided_in_this_method": false}, "notes_on_the_results": {"notes": ["The plasma frequency is 1.97 eV in the ab plane and 1.60 along c, with a root mean square of 1.86. On their own k-mesh, these sums have 1.08 states per eV and atom at the Fermi level.", "The resistivity times λ is 19.7 × 10⁻¹⁶ Ω m² in the ab plane and 31.3 along c, with a harmonic mean of 22.5.", "The remaining notes are on the crystal's structure and ground state.", "The magnetic order is undecided, since the lowest states are too close to rank with confidence. DFT often gives a metal weak moments that the real one lacks, so this one's may not be real."]}, "run_times": {"this_property": ["r²SCAN single point with band energies, 11 runs (16 atoms, 864 k-points, spin-polarised): from 39 s (bands at 40 k-points) to 4.2 min (bands at 320 k-points) on 16 vCPUs, summing to 22 min.", "BoltzTraP2, band interpolation and Boltzmann transport, 5 runs (16 atoms, 26 bands): from 8 s (40 irreducible k-points) to 28 s (1,309 irreducible k-points) on 4 vCPUs (AMD EPYC), summing to 67 s.", "Together these used 5.8 vCPU-hours."]}}